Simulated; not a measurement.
{"formula": "Ca5Rh2Ag", "space_group": "I4/mcm", "property": "relaxed structure and formation energy", "method": {"name": "r²SCAN", "program": "dft", "known_error": "On alloys and other crystals with few anions or none in our tests, it missed measured formation enthalpies by 0.05 eV per atom and volumes by 1.5% on average. Its competing phases and elements may have used any of our builds. Put on one zero, their energies agreed within 0.13 meV per atom in nine of ten, but about one magnetic run in fifty ended in another state."}, "notes": ["A learned potential took the relaxation's first steps, and DFT finished it. No distortion of lower symmetry was looked for, except any that an order of spins or orbitals brings, so the crystal may be unstable against one.", "The hull is built from a list of measured and predicted phases of these elements, in the same method. Most of those were relaxed by a learned potential and then loosely by DFT, which in a few left the potential's cell as it was.", "In our tests the cohesive energies of 22 transition metals missed by 0.4 eV per atom on average, and a compound carries its elements' errors in proportion.", "The states at the Fermi level are averaged over about 0.1 eV.", "A label such as Ca1 counts that element's sites, in the structure's order.", "The formation energy is relative to fcc Ca, fcc Rh and fcc Ag.", "Our list of phases has no other structure of this formula, so none was compared."], "values": {"formation_energy_eV_per_atom": -0.346, "energy_above_hull_meV_per_atom": 0, "cohesive_energy_eV_per_atom": 3.37, "band_gap_eV": 0.0, "states_at_fermi_level_per_eV_per_atom": 0.48, "unenhanced_sommerfeld_coefficient_mJ_per_K2_per_mol_of_atoms": 1.13, "density_g_per_cm3": 4.03, "volume_Å3_per_atom": 26.45, "magnetic_order": "none", "dimensions_of_bonding": 3, "is_polar": false, "nearest_neighbours_Å": {"Rh–Rh": 2.7, "Ca–Rh": 2.96, "Ca–Ag": 3.32}, "neighbours": {"Ca1": "4 Rh at 3.06 Å, 8 Ca at 3.44 Å and 2 Ag at 3.55 Å", "Ca2": "3 Rh at 2.96 Å, 2 Ag at 3.32 Å and 5 Ca at 3.44 to 3.79 Å", "Rh": "1 Rh at 2.70 Å and 8 Ca (6 at 2.96 and 2 at 3.06 Å)", "Ag": "10 Ca (8 at 3.32 and 2 at 3.55 Å)"}, "lowest_mixture_of_other_formulas": [{"formula": "Ca5Rh2", "space_group": "C2/c", "share_of_atoms": 0.656, "formation_energy_eV_per_atom": -0.333, "structure_is_from": "Alexandria"}, {"formula": "CaAg", "space_group": "Cmcm", "share_of_atoms": 0.25, "formation_energy_eV_per_atom": -0.306, "structure_is_from": "the Materials Project"}, {"formula": "CaRh2", "space_group": "P6_3/mmc", "share_of_atoms": 0.094, "formation_energy_eV_per_atom": -0.448, "structure_is_by_analogy": true}], "energy_above_that_mixture_meV_per_atom": -9}, "structure": {"cell": {"a": 7.724, "c": 14.189}, "sites": [["Ca", "4c", 0, 0, 0], ["Ca", "16l", 0.1678, 0.6678, 0.1335], ["Rh", "8h", 0.3766, 0.8766, 0], ["Ag", "4a", 0, 0, 0.25]], "relaxed_in": "r²SCAN", "before_relaxation": {"source": "a guess, made by putting other elements into another crystal's structure, and relaxing or resizing it with learned potentials", "space_group": "I4/mcm", "cell": {"a": 7.701, "c": 14.128}, "sites": [["Ca", "4c", 0, 0, 0], ["Ca", "16l", 0.1682, 0.6682, 0.1349], ["Rh", "8h", 0.3762, 0.8762, 0], ["Ag", "4a", 0, 0, 0.25]]}}, "notes_on_the_results": {"notes": ["The relaxed crystal is itself among the listed phases, one built by analogy with a form of Ba₅Rh₂Ag.", "No lower state came from starting with parallel or opposed spins."]}, "run_times": {"relaxation_and_ground_state": ["The learned potential PET-MAD, first guess at the structure, which DFT may not use (16 atoms): 14 s on 4 vCPUs (AMD EPYC).", "r²SCAN single point, 6 runs (16 atoms): from 11 s (75 k-points, light settings) to 22 s (75 k-points, spin-polarised, light settings) on 4 vCPUs (AMD EPYC), summing to 1.8 min.", "r²SCAN single point, 6 runs: from 7 s (16 atoms, 245 k-points) to 33 s (32 atoms, 64 k-points, spin-polarised, light settings) on 16 vCPUs (AMD EPYC), summing to 2.0 min.", "r²SCAN relaxation (16 atoms, 5×5×5 k-mesh, 4 steps): 12 s on 16 vCPUs (AMD EPYC).", "r²SCAN single point with band energies (16 atoms, 5×5×5 k-mesh, bands at 70 k-points): 14 s on 16 vCPUs (AMD EPYC).", "Together these used 48 vCPU-minutes."]}}